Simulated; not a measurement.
{"formula": "La4P3Cl", "space_group": "Cmmm", "property": "orbital make-up of the electronic states", "method": {"name": "r²SCAN+rVV10, with Löwdin's projections of the states", "program": "our DFT code", "known_error": "In our tests on 61 crystals, our DFT code and VASP agreed within 0.05 eV on a centre and 1 point on a share nine times in ten, but another choice of orbitals often changes a share by 10 to 60% of itself, and typically moves a centre by 0.1 eV, or by 0.3 for an early metal's d and 0.7 for a metal's p."}, "notes": ["Our DFT code projects the states on free atoms' orbitals, made orthogonal by Löwdin's method, and our own script averages over energy, so counts and shares are approximate.", "A shell's centre is the mean energy of the middle 80% of its filled states, over all its element's atoms, and its marks are the means around their 10% and 90% points. Its count includes its share of the bonds, so a formally empty shell has one too.", "Energies are from the Fermi level, and states are counted down to −12 eV, or −17 for La 5d, P 3p and Cl 3p. A shell may have gaps between its marks, so its centre is a mean and needn't be a level. Weight in a distant band can pull a mark far out, and the centre too.", "Densities of states are of both spins, and are converged to about 5%, except beside narrow peaks and in dips. Those at the Fermi level are averaged over about 0.1 eV, so beside a steep edge they take in its tail.", "The rest of the states lies in shells that aren't named, such as most elements' outer s, or in no orbital, as between the atoms. Most metals' empty p shells aren't projected on, so their neighbours' counts and shares take in part of that weight.", "The d shell of La is wide enough to take in part of the neighbours' states, so its weight in the filled states and at the Fermi level can be too high.", "The f shell of La is empty in the free atom, so its count is mixed in from other states, and its weight in the filled states and at the Fermi level depends much on the projection."], "values": {"filled_shells": {"La 5d": {"electrons_per_atom": 2.0, "centre_eV": -2.89, "lower_mark_eV": null, "upper_mark_eV": -0.4}, "La 4f": {"electrons_per_atom": 0.2, "centre_eV": -2.18, "lower_mark_eV": -6.1, "upper_mark_eV": -0.3}, "P 3p": {"electrons_per_atom": 3.8, "centre_eV": -2.59, "lower_mark_eV": -3.4, "upper_mark_eV": -1.9}, "Cl 3p": {"electrons_per_atom": 5.3, "centre_eV": -6.85, "lower_mark_eV": -7.0, "upper_mark_eV": -6.6}}, "states_at_the_fermi_level_per_eV_per_atom": 0.37, "mean_states_per_eV_per_atom_in_ranges_from_the_fermi_level": {"−1.5 to 0 eV": 0.18, "−0.3 to 0 eV": 0.37, "0 to 0.3 eV": 0.37, "0 to 1.5 eV": 0.65}, "shares_at_the_fermi_level_percent": {"La 5d": 76, "La 4f": 11, "P 3p": 7, "Cl 3p": 1, "the rest": 4}, "states_at_the_fermi_level_per_eV_per_atom_of_its_element": {"La 5d": 0.56, "La 4f": 0.08, "P 3p": 0.071, "Cl 3p": 0.037}}, "structure": {"cell": {"a": 8.509, "b": 11.988, "c": 4.239}, "sites": [["La", "4g", 0.2645, 0, 0], ["La", "4j", 0, 0.2558, 0.5], ["P", "2c", 0.5, 0, 0.5], ["P", "4e", 0.25, 0.25, 0], ["Cl", "2d", 0, 0, 0.5]], "relaxed_in": "r²SCAN+rVV10", "starting_structure": "a calculated one from the Alexandria database"}, "ground_state": {"method": "r²SCAN+rVV10", "program": "our DFT code", "energy_above_hull_meV_per_atom": 0, "magnetic_order": "none"}, "notes_on_the_results": {"notes": ["Part of La 5d lies far down, among the s bands, which pull its lower mark down to −8.7 eV, so that isn't given as a value.", "Within 1.5 eV of the Fermi level the density of states, per eV and atom and averaged over about 0.1 eV, is highest (1.14) at the upper end of that range. Within 1.5 eV of the Fermi level it is lowest (0.030) at −1.20 eV."]}, "run_times": {"this_property": ["Our DFT code, r²SCAN+rVV10 single point with density of states (8 atoms, 225 k-points, 1,600-point k-mesh for the density of states): 25 s on 16 vCPUs (Intel Xeon)."]}}